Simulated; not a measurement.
{"property": "hyperfine couplings of a paramagnetic defect, as ESR and ENDOR would see them", "host": "wurtzite AlN", "formula": "AlN", "defect": "Hf on a site of Al next to Sc on a site of Al", "symbol": "Hf_Al–Sc_Al", "charge": -1, "spin_S": "1", "method": "Every coupling is calculated by DFT, and not measured, in the plane-wave PAW program VASP 6.6.1 (a patched build), with the tensors as in Szász, Hornos, Marsman and Gali (Phys. Rev. B 88, 075202). Each is under its method's name: the screened hybrid HSE06; DD-PBE0, an unscreened hybrid with a share of 1/ε∞ = 0.236 of exact exchange (with ε∞ from r²SCAN in our DFT code); the meta-GGA r²SCAN; or the GGA PBEsol. With less exact exchange a trapped carrier tends to spread further. The cell has 160 sites, on r²SCAN's lattice from our DFT code, with the Γ point alone, a cutoff of 400 eV and the PAW files Al_GW, Hf_sv, N and Sc_sv. The starting structure and the spin came from an earlier search over sites, shapes and spins, in r²SCAN and HSE06 in our DFT code. HSE06 relaxed it at that spin, aiming at forces under 0.05 eV/Å. Each method was then made self-consistent at that one structure and spin, from HSE06's orbitals. To show the one k-point's error, which is probably smaller in the hybrids, PBEsol was also run on a 2×2×2 Monkhorst–Pack mesh. The contact term includes VASP's perturbative term for the core's polarisation at N and Sc, which VASP finds with a GGA's potential in every method. It leaves out the frozen core's polarisation at Al and Hf. No quadrupole coupling is given for Hf, as the field gradient there depends too much on the PAW file or on spin–orbit coupling. No zero-field splitting is given, since this method can't give one for spins on heavier atoms or on separate anions. The calculation is scalar-relativistic, with no spin–orbit coupling, and so has no g shift and no orbital term. It has no vibrations either. Nuclear spins, moments and abundances are from EasySpin's table, after Stone (IAEA INDC(NDS)-0658 and 0650).", "lab_check": "Couplings of a host's own d metal, or of a guest like it, with spin in its d shell are hardly checked, and may be as poor as those of other transition metals. For transition-metal guests' own nuclei, the method missed its check against 28 measured couplings: HSE06's median error in a coupling's size was 39%, with 8 within 30%. DD-PBE0's was 39%, r²SCAN's 51% and PBEsol's 48%. Even the 16 d³ and d⁵ ions of V to Fe, which have little orbital moment, were all too small in size in HSE06, by 30 to 57%. The 5 d⁷ and d⁸ ions of Co, Ni and Cu, whose orbital term is left out, were all too large, by 15 to 216%. For nuclei other than transition-metal guests' own, the method passed its check against 73 measured couplings of 45 centres: HSE06's median error in a coupling's size was 7%, with 65 within 30%. DD-PBE0's was 7%, r²SCAN's 10% and PBEsol's 19%. HSE06's median error in 16 measured quadrupole couplings' sizes was 8%, and 58 of 71 centres had the point group of their source's model. Signs weren't checked, and many of the measured values were read from abstracts or from others' tables. Another 8 measured centres have no finished calculation.", "known_error": "In tests in HSE06 on a few centres, the largest coupling of the atom with the most spin changed by up to 7% in a cell twice as large (5 centres, in SiC, AlN, Si₃N₄ and HfO₂), by up to 3% with a higher cutoff and finer grids (9 centres), and by under 1% when relaxed further (10). In the first two of those tests, weaker couplings changed by up to 11% and 6%. All of those were at the Γ point. For five more centres in smaller cells of InGaZnO₄, In₂O₃ and ZnO, three of them at a mean-value point, the higher cutoff and finer grids changed none by over 4%. In narrower gaps the spin reaches further, and the errors are larger: for Se⁺ in Si, in PBEsol, 512 sites on a mesh changed the nearest Si's coupling by about 20%, and a weaker one by over a factor of two. Each PAW file was tested on a few small radicals or free ions, against all-electron X2C in PySCF in the same functional, with the coupling's operator by our own code. Each isotope below has VASP's error in a for the worst test with s-like spin, and for the worst with pure p or d spin, whose a comes from polarisation alone, where there was such a test. Those errors are percentages of the all-electron HSE06 value, and a positive one lies on the side away from zero. With p or d spin, much of r²SCAN's and PBEsol's difference from HSE06 in a is this error in the core's treatment, so b and the atoms' spins compare the functionals more fairly. The field gradients weren't tested in that way. Quadrupole couplings of B, Zn, Ga, Ge and In may be somewhat off. Searching 61 defects again, with three times the random moves, found a lower state at 7 of their 183 stable charges (4%).", "definitions": "Couplings are for H = S·A·I, with the state's whole spin S, and include the sign of the isotope's magnetic moment. The isotropic part a is the contact term. The axial part b is half of the dipolar principal value of largest size, so an axial tensor has a + 2b along its axis and a − b across it. At g = 2, 28.0 MHz splits a line by 1 mT. Vzz is the electric field gradient's principal value of largest size, and η is |Vxx − Vyy|/|Vzz|. In the methods other than HSE06, b and Vzz are from the principal values whose axes lie nearest to HSE06's. An atom's spin is the net spin, in electrons, of all the space that is nearer to it than to any other atom, so a vacancy's is shared among its neighbours. The parts by angular momentum are those within its PAW sphere, which misses much of a diffuse orbital and can take in some of a neighbour's. Places are in Å from the defect's middle. They and the axes are in the Cartesian frame of the primitive cell below. A small v is a vacancy.", "notes": ["Another state, with S = 0, was relaxed too, and in HSE06 lies 0.10 eV above this one.", "Spin lies in the d shell of Hf and Sc. Except in high-spin d⁵ and octahedral d³, the missing orbital term can change its couplings by up to a factor of three, or even their sign.", "The quadrupole coupling of Al may be somewhat too small, through its PAW file."], "structure_in_HSE06": {"in_words": "One Sc lies on a 4-fold site of Al, with 4 N at 2.09 to 2.15 Å. One Hf lies 0.34 Å from a 4-fold site of Al, with 5 N at 2.05 to 2.79 Å. Those two atoms are 2.79 Å apart.", "atoms_as_element_x_y_z_spin": ["Sc 0.75 0.44 -1.09 0.55", "Hf -0.75 -0.44 1.09 0.66", "N 1.03 0.60 1.04 0.10", "N -2.55 0.55 0.79 0.06", "N 2.48 -0.55 -1.70 0.01", "N -0.81 -2.50 0.79 0.06", "N 0.76 2.44 -1.70 0.01", "N -1.03 -0.60 -1.68 0.07", "N -0.78 -0.45 3.33 0.04"]}, "spin_on_all_atoms_by_element": {"HSE06": {"Al": 0.33, "Hf": 0.66, "N": 0.45, "Sc": 0.55}, "DD-PBE0": {"Al": 0.34, "Hf": 0.65, "N": 0.46, "Sc": 0.55}, "r²SCAN": {"Al": 0.32, "Hf": 0.65, "N": 0.48, "Sc": 0.55}, "PBEsol": {"Al": 0.38, "Hf": 0.61, "N": 0.49, "Sc": 0.53}, "PBEsol on the mesh": {"Al": 0.37, "Hf": 0.61, "N": 0.48, "Sc": 0.53}}, "isotopes": {"¹⁷⁷Hf": {"I": "7/2", "γ/2π_MHz/T": 1.728, "Q_barn": 3.37, "natural_abundance_percent": 18.6, "tests_on_radicals": {"with pure d spin": "none", "with s-like spin": {"all_electron_a_in_HSE06_MHz": 511, "VASP's_error_percent": {"HSE06": 10, "r²SCAN": 10, "PBEsol": 12}}, "VASP's_error_in_b_in_HSE06_percent": -7}}, "⁴⁵Sc": {"I": "7/2", "γ/2π_MHz/T": 10.359, "Q_barn": -0.22, "natural_abundance_percent": 100.0, "tests_on_radicals": {"with pure d spin": {"all_electron_a_in_HSE06_MHz": -230, "VASP's_error_percent": {"HSE06": 3, "r²SCAN": -24, "PBEsol": 4}}, "with s-like spin": {"all_electron_a_in_HSE06_MHz": 1569, "VASP's_error_percent": {"HSE06": -4, "r²SCAN": 1, "PBEsol": -4}}, "VASP's_error_in_b_in_HSE06_percent": 13}}, "²⁷Al": {"I": "5/2", "γ/2π_MHz/T": 11.103, "Q_barn": 0.1466, "natural_abundance_percent": 100.0, "tests_on_radicals": {"with s-like spin": {"all_electron_a_in_HSE06_MHz": 640, "VASP's_error_percent": {"HSE06": -1, "r²SCAN": -5, "PBEsol": 0}}, "with pure p spin": {"all_electron_a_in_HSE06_MHz": -118, "VASP's_error_percent": {"HSE06": 4, "r²SCAN": 11, "PBEsol": -4}}, "VASP's_error_in_b_in_HSE06_percent": 0}}, "¹⁴N": {"I": "1", "γ/2π_MHz/T": 3.078, "Q_barn": 0.02044, "natural_abundance_percent": 99.632, "tests_on_radicals": {"with s-like spin": {"all_electron_a_in_HSE06_MHz": 127, "VASP's_error_percent": {"HSE06": 2, "r²SCAN": 13, "PBEsol": 5}}, "with pure p spin": {"all_electron_a_in_HSE06_MHz": 26.2, "VASP's_error_percent": {"HSE06": 6, "r²SCAN": 67, "PBEsol": 22}}, "VASP's_error_in_b_in_HSE06_percent": 3}}}, "about_the_shells": "No symmetry was imposed on the runs. The approximate point group has those of the crystal's operations that keep the nearby atoms within 0.07 Å (0.2 Å in a flexible network, if its bonds match), and the main spins and their couplings within 15%, in HSE06 or on a mesh if one was run. Spins and tensors are averaged over it, since the supercell and its k-point often have less symmetry than the defect. Where they split like nuclei by more than that, the group found is too low. A shell is the nuclei of one element that lie about as far from the defect's middle and whose principal values match within about 5% of the largest, by symmetry or by chance. Its values are their mean, and its place, neighbours and axis are those of one of them. Only the defect's own atoms, those with the most spin and the most strongly coupled are given, and none that lies nearly as close to the defect's image in the next cell. The values are for one frozen structure, whose spin can be gathered on fewer atoms than ESR finds. A real centre that hops or tunnels between like distortions shows their average, and one on another of the host's sites may differ.", "approximate_point_group": "Cs", "shells": [{"nucleus": "¹⁷⁷Hf", "count": 1, "role": "the defect's own and the one with the most spin in HSE06", "place_Å": "-0.75 -0.44 1.09", "neighbours": "5 N at 2.05 to 2.79 Å", "spin_on_each_atom": {"HSE06": 0.659, "DD-PBE0": 0.654, "r²SCAN": 0.647, "PBEsol": 0.607, "PBEsol on the mesh": 0.614}, "spin_in_its_sphere_in_HSE06": {"s": 0.006, "p": 0.008, "d": 0.498}, "isotropic_a_MHz": {"DD-PBE0": 51.0, "r²SCAN": 54.4}, "axial_b_MHz": {"HSE06": 6.06, "DD-PBE0": 6.16, "r²SCAN": 5.55, "PBEsol": 6.06, "PBEsol on the mesh": 6.1}, "principal_values_in_HSE06_MHz": [62.2, 44.0, 44.0], "axis_of_b_in_HSE06": "-0.23 -0.13 0.96"}, {"nucleus": "⁴⁵Sc", "count": 1, "role": "the defect's own", "place_Å": "0.75 0.44 -1.09", "from_the_nearest_atom_with_the_most_spin_Å": 2.79, "neighbours": "4 N at 2.09 to 2.15 Å", "spin_on_each_atom": {"HSE06": 0.554, "DD-PBE0": 0.554, "r²SCAN": 0.551, "PBEsol": 0.528, "PBEsol on the mesh": 0.533}, "spin_in_its_sphere_in_HSE06": {"s": 0.01, "p": 0.043, "d": 0.402}, "core's_part_of_a_in_HSE06_MHz": -34.9, "axial_b_MHz": {"HSE06": 8.42, "DD-PBE0": 8.49, "r²SCAN": 8.61, "PBEsol": 8.12, "PBEsol on the mesh": 8.31}, "principal_values_in_HSE06_MHz": [26.1, 6.82, -5.23], "axis_of_b_in_HSE06": "0.72 0.41 -0.56", "quadrupole_coupling_eQVzz/h_MHz": {"HSE06": -17.4, "DD-PBE0": -17.4, "r²SCAN": -17.6, "PBEsol": -16.7, "PBEsol on the mesh": -16.4}, "η_in_HSE06": 0.13}, {"nucleus": "²⁷Al", "count": 2, "place_Å": "-2.38 -3.21 1.44", "from_the_nearest_atom_with_the_most_spin_Å": 3.24, "neighbours": "4 N at 1.84 to 1.89 Å", "spin_on_each_atom": {"HSE06": 0.011, "DD-PBE0": 0.011, "r²SCAN": 0.011, "PBEsol": 0.013, "PBEsol on the mesh": 0.013}, "spin_in_its_sphere_in_HSE06": {"s": 0.003, "p": 0.004, "d": 0.001}, "isotropic_a_MHz": {"HSE06": 15.4, "DD-PBE0": 15.5, "r²SCAN": 16.3, "PBEsol": 15.8, "PBEsol on the mesh": 13.5}, "axial_b_MHz": {"HSE06": 0.87, "DD-PBE0": 0.88, "r²SCAN": 0.9, "PBEsol": 0.8, "PBEsol on the mesh": 0.8}, "principal_values_in_HSE06_MHz": [17.1, 14.7, 14.3], "axis_of_b_in_HSE06": "0.87 0.48 -0.13", "quadrupole_coupling_eQVzz/h_MHz": {"HSE06": 2.71, "DD-PBE0": 2.71, "r²SCAN": 2.66, "PBEsol": 2.58, "PBEsol on the mesh": 2.56}, "η_in_HSE06": 0.8}, {"nucleus": "²⁷Al", "count": 2, "place_Å": "0.82 2.33 1.48", "from_the_nearest_atom_with_the_most_spin_Å": 3.2, "neighbours": "4 N at 1.80 to 1.91 Å", "spin_on_each_atom": {"HSE06": 0.014, "DD-PBE0": 0.014, "r²SCAN": 0.013, "PBEsol": 0.016, "PBEsol on the mesh": 0.016}, "spin_in_its_sphere_in_HSE06": {"s": 0.003, "p": 0.004, "d": 0.002}, "isotropic_a_MHz": {"HSE06": 13.3, "DD-PBE0": 13.3, "r²SCAN": 14.2, "PBEsol": 13.2, "PBEsol on the mesh": 10.6}, "axial_b_MHz": {"HSE06": 0.76, "DD-PBE0": 0.77, "r²SCAN": 0.81, "PBEsol": 0.67, "PBEsol on the mesh": 0.7}, "principal_values_in_HSE06_MHz": [14.8, 12.9, 12.0], "axis_of_b_in_HSE06": "-0.09 0.99 0.05", "quadrupole_coupling_eQVzz/h_MHz": {"HSE06": -4.58, "DD-PBE0": -4.58, "r²SCAN": -4.42, "PBEsol": -4.2, "PBEsol on the mesh": -4.28}, "η_in_HSE06": 0.87}, {"nucleus": "²⁷Al", "count": 1, "place_Å": "-0.85 -0.49 -3.53", "from_the_nearest_atom_with_the_most_spin_Å": 4.63, "neighbours": "4 N at 1.87 to 1.92 Å", "spin_on_each_atom": {"HSE06": 0.01, "DD-PBE0": 0.01, "r²SCAN": 0.01, "PBEsol": 0.011, "PBEsol on the mesh": 0.01}, "spin_in_its_sphere_in_HSE06": {"s": 0.001, "p": 0.001, "d": 0.002}, "isotropic_a_MHz": {"PBEsol": 6.67, "PBEsol on the mesh": 4.59}, "axial_b_MHz": {"HSE06": 0.37, "DD-PBE0": 0.37, "r²SCAN": 0.44, "PBEsol": 0.25, "PBEsol on the mesh": 0.25}, "principal_values_in_HSE06_MHz": [7.18, 6.08, 6.05], "axis_of_b_in_HSE06": "-0.45 -0.26 0.86", "quadrupole_coupling_eQVzz/h_MHz": {"HSE06": -1.64, "DD-PBE0": -1.65, "r²SCAN": -1.58, "PBEsol": -1.71, "PBEsol on the mesh": -1.73}, "η_in_HSE06": 0.97}, {"nucleus": "²⁷Al", "count": 2, "place_Å": "-0.80 4.94 1.44", "from_the_nearest_atom_with_the_most_spin_Å": 5.39, "neighbours": "4 N at 1.88 to 1.90 Å", "spin_on_each_atom": {"HSE06": 0.003, "DD-PBE0": 0.003, "r²SCAN": 0.003, "PBEsol": 0.003, "PBEsol on the mesh": 0.003}, "spin_in_its_sphere_in_HSE06": {"s": 0.001, "p": 0.001}, "isotropic_a_MHz": {"HSE06": 4.72, "DD-PBE0": 4.76, "r²SCAN": 5.17, "PBEsol": 5.26, "PBEsol on the mesh": 3.83}, "axial_b_MHz": {"HSE06": 0.32, "DD-PBE0": 0.32, "r²SCAN": 0.34, "PBEsol": 0.3, "PBEsol on the mesh": 0.29}, "principal_values_in_HSE06_MHz": [5.35, 4.41, 4.39], "axis_of_b_in_HSE06": "-0.03 0.99 0.10", "quadrupole_coupling_eQVzz/h_MHz": {"HSE06": 1.91, "DD-PBE0": 1.91, "r²SCAN": 1.88, "PBEsol": 1.82, "PBEsol on the mesh": 1.8}, "η_in_HSE06": 0.19}, {"nucleus": "¹⁴N", "count": 1, "place_Å": "1.03 0.60 1.04", "from_the_nearest_atom_with_the_most_spin_Å": 2.05, "neighbours": "2 Al at 1.80 Å, 1 Hf at 2.05 Å and 1 Sc at 2.15 Å", "spin_on_each_atom": {"HSE06": 0.097, "DD-PBE0": 0.097, "r²SCAN": 0.099, "PBEsol": 0.098, "PBEsol on the mesh": 0.099}, "spin_in_its_sphere_in_HSE06": {"s": -0.001, "p": 0.008}, "isotropic_a_MHz": {"HSE06": -1.66, "DD-PBE0": -1.63, "r²SCAN": 0.59, "PBEsol": -1.58, "PBEsol on the mesh": -1.87}, "core's_part_of_a_in_HSE06_MHz": -0.4, "axial_b_MHz": {"HSE06": -0.85, "DD-PBE0": -0.85, "r²SCAN": -0.87, "PBEsol": -0.66, "PBEsol on the mesh": -0.68}, "principal_values_in_HSE06_MHz": [-3.36, -1.03, -0.59], "axis_of_b_in_HSE06": "-0.65 -0.37 0.67", "quadrupole_coupling_eQVzz/h_MHz": {"HSE06": -0.72, "DD-PBE0": -0.72, "r²SCAN": -0.69, "PBEsol": -0.69, "PBEsol on the mesh": -0.7}, "η_in_HSE06": 0.64}, {"nucleus": "¹⁴N", "count": 1, "place_Å": "-1.03 -0.60 -1.68", "from_the_nearest_atom_with_the_most_spin_Å": 2.79, "neighbours": "3 Al at 1.86 to 1.87 Å, 1 Sc at 2.13 Å and 1 Hf at 2.79 Å", "spin_on_each_atom": {"HSE06": 0.073, "DD-PBE0": 0.074, "r²SCAN": 0.077, "PBEsol": 0.07, "PBEsol on the mesh": 0.068}, "spin_in_its_sphere_in_HSE06": {"s": 0.001, "p": 0.009}, "isotropic_a_MHz": {"HSE06": 1.48, "DD-PBE0": 1.46, "r²SCAN": 3.84, "PBEsol": 0.69, "PBEsol on the mesh": -0.09}, "core's_part_of_a_in_HSE06_MHz": -0.41, "axial_b_MHz": {"HSE06": -0.62, "DD-PBE0": -0.62, "r²SCAN": -0.67, "PBEsol": -0.5, "PBEsol on the mesh": -0.49}, "principal_values_in_HSE06_MHz": [2.51, 1.69, 0.23], "axis_of_b_in_HSE06": "0.86 0.50 -0.10", "quadrupole_coupling_eQVzz/h_MHz": {"HSE06": -1.18, "DD-PBE0": -1.19, "r²SCAN": -1.16, "PBEsol": -1.14, "PBEsol on the mesh": -1.15}, "η_in_HSE06": 0.84}], "agreement_between_methods": {"about": "Each is against HSE06. The overlap is 1 − Σ|s − s′|/Σ(|s| + |s′|) over all atoms, and is 1 where their spins are the same. The counts and the mean are over the shells above that have a principal value of 5 MHz or more in HSE06, and the mean is of the changes' sizes, in the principal value whose axis lies nearest to that of HSE06's largest. DD-PBE0 has nearly HSE06's share of exact exchange in this host, so their agreement is little test.", "DD-PBE0": {"overlap_of_the_atoms'_spins": 1.0, "shells_with_the_same_sign_of_a": "6 of 6", "same_strongest_shell": true, "mean_change_in_the_largest_principal_value_percent": 1}, "r²SCAN": {"overlap_of_the_atoms'_spins": 0.99, "shells_with_the_same_sign_of_a": "6 of 6", "same_strongest_shell": true, "mean_change_in_the_largest_principal_value_percent": 21}, "PBEsol": {"overlap_of_the_atoms'_spins": 0.96, "shells_with_the_same_sign_of_a": "6 of 6", "same_strongest_shell": true, "mean_change_in_the_largest_principal_value_percent": 5}}, "host_crystal": {"space_group": "P6_3mc", "primitive_cell_Å": ["3.1071 0.0000 0.0000", "-1.5536 2.6908 0.0000", "0.0000 0.0000 4.9789"], "supercell_matrix": [[-4, 0, 0], [1, -2, 2], [2, 5, 0]], "nearest_image_Å": 12.4}, "run_times": ["a rough start in PBEsol or PBEsol+U, an HSE06 relaxation, and the couplings in HSE06 and then in the three other methods, and in PBEsol on a mesh, in VASP (160 atoms): 2,841 s on 16 vCPUs (AMD EPYC).", "a rough start in PBEsol or PBEsol+U and an HSE06 relaxation of the other state, in VASP (160 atoms): 1,497 s on 16 vCPUs (AMD EPYC)."]}